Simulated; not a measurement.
{"formula": "Mg2Sn3O8", "space_group": "P6_3mc", "property": "surface energy and band edges", "of": {"face": "(1 0 -1 3)", "terminations": ["SnO3 (out of SnO6), with 3 O at 1.15 Å beneath it as cut", "2 O, with Sn at 0.39 Å, 3 O (out of SnO6) at 0.91 Å and O at 1.21 Å beneath it as cut"]}, "method": {"name": "r²SCAN on a slab", "program": "dft"}, "notes": ["The cut isn't flat, but goes round some atoms.", "The cut breaks 7.7 Mg–O (2.02 to 2.19 Å) and 6.0 Sn–O (2.09 to 2.14 Å) bonds per nm², for the two new faces together.", "The slab's two sides differ, so its energy and stress are their means, and any pair of numbers is in the order of the terminations.", "The slab is bare and stoichiometric. A learned potential (PET-OMat) chose its cut.", "The values leave out spin–orbit coupling.", "The remaining notes are on the crystal's structure and ground state.", "The gap in r²SCAN is typically 20 to 30% too narrow, by our tests."], "caution": "Some of these results are doubtful; see the notes after them.", "structure": {"cell": {"a": 6.245, "c": 9.33}, "sites": [["Mg", "2b", "1/3", "2/3", 0], ["Mg", "2b", "1/3", "2/3", 0.3733], ["Sn", "6c", 0.1644, 0.8356, 0.6597], ["O", "2a", 0, 0, 0.0455], ["O", "2b", "1/3", "2/3", 0.7798], ["O", "6c", 0.1692, 0.8308, 0.2618], ["O", "6c", 0.4817, 0.5183, 0.5326]], "relaxed_in": "r²SCAN", "starting_structure": "a calculated one from the Materials Project", "slab": {"atoms": 156, "thickness_A": 16.2, "surface_cell": {"a": 6.24, "b": 18.97, "gamma": 80.5}}}, "values": {"mean_surface_energy_J_per_m2": null, "ionisation_energy_eV": null, "electron_affinity_eV": null}, "ground_state": {"method": "r²SCAN", "program": "dft", "energy_above_hull_meV_per_atom": 67, "magnetic_order": "none"}, "notes_on_the_results": {"notes": ["As cut, the slab has an electric field inside, from a polar cut or from charge that passes between its sides, and it wasn't relaxed. Another termination of this face needn't have one. Such a field tilts a slab's levels, and makes its energy depend on its thickness. So its figures are unreliable, and none is given as a value.", "The remaining notes are on the crystal's structure and ground state.", "Learned potentials relaxed some other structures of this formula and put them higher, and DFT didn't calculate them, so one may still be lower."], "on_the_method": {"known_error": "None applies, since it gives no value."}}, "run_times": {"this_property": ["The learned potential PET-OMat, first guess at the structure, which DFT may not use (26 atoms): 8 s on 4 vCPUs (Intel Xeon).", "The learned potential PET-OMat, screening and relaxations of candidate slabs, 7 runs: from 10 s (at most 128 atoms) to 5.2 min (at most 200 atoms, 1 face) on 16 vCPUs, summing to 20 min.", "r²SCAN single point, 13 runs: from 14 s (26 atoms, 72 k-points) to 8.4 min (156 atoms, 27 k-points, cell with vacuum) on 16 vCPUs (AMD EPYC), summing to 28 min.", "r²SCAN single point, 4 runs (26 atoms): from 9 s (48 k-points) to 29 s (72 k-points) on 4 vCPUs (AMD EPYC), summing to 85 s.", "r²SCAN single point, 2 runs (26 atoms): 2.1 min (567 k-points) and 5.5 min (684 k-points) on 4 vCPUs (Intel Xeon).", "r²SCAN single point (26 atoms, 675 k-points): 7 s on one H100 GPU.", "r²SCAN relaxation in a fixed cell, 4 runs (cell with vacuum): from 48 s (104 atoms, 4 k-points, 5 steps) to 1.9 min (234 atoms, 2 k-points, 5 steps) on 16 vCPUs (AMD EPYC), summing to 5.8 min.", "r²SCAN single point with band energies, 2 runs (6 k-points, bands at 12 k-points, cell with vacuum): 3.0 min (156 atoms) and 8.9 min (234 atoms) on 16 vCPUs (AMD EPYC).", "r²SCAN single point with band energies (26 atoms, 48 k-points, bands at 1 k-point): 10 s on 4 vCPUs (AMD EPYC).", "HSE06 single point (26 atoms, 48 k-points): 35 s on 16 vCPUs (AMD EPYC).", "HSE06 single point, 2 runs (cell with vacuum): 3.3 min (104 atoms, 4 k-points) and 3.9 min (156 atoms, 2 k-points) on 16 vCPUs (AMD EPYC).", "Together these used 20 vCPU-hours and 7 s of an H100.", "These runs were for 5 cuts of its faces together."]}}